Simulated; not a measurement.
{"material": "LaGa6", "space_group": "P4/nbm (125)", "method": "Plane-wave PAW DFT in our DFT code, on a perfect, fully ordered crystal, which may really be disordered, or stable only at another pressure or temperature. The main method, r²SCAN, relaxed it at 0 K within its space group, and searched its primitive cell for a lower electronic or magnetic state. Its Fermi surface is in r²SCAN, PBEsol, LAK (the meta-GGA of Lebeda, Aschebrock and Kümmel), HSE06 and r²SCAN with spin–orbit coupling, all from that structure and any moments, with no further search. Spin–orbit coupling is left out unless it's named. The interpolated bands were cut into sheets at a row of energies, for a thermal mean at 295 K, and Chambers's formula was summed over the electrons' semiclassical orbits on them, without magnetic breakdown. Except in any section on phonons, the scattering isn't calculated. Every state is assumed to have either the same mean free path λ or the same relaxation time, whose size then cancels from the weak-field Hall coefficient. In r²SCAN, PBEsol, LAK, HSE06 and r²SCAN with spin–orbit coupling the sheets are the program's coarser ones, since the run with the usual ones failed. The Hall tensors for assumed scattering in r²SCAN, PBEsol, LAK, HSE06 and r²SCAN with spin–orbit coupling, at 295 K, and any bands' parts of them, come instead from further runs, in which our own code summed the weak-field limit of Chambers's formula over the sheets' triangles, with no orbits. Those sheets were cut at the usual accuracy, though in PBEsol and r²SCAN with spin–orbit coupling without the program's optional refinement.", "definitions": "The Hall tensor R is that of E = (R B) × J, and is negative for electrons. Its mean is a third of its trace. The Hall density is 1/|eR|, from that mean, and counts the carriers only for a single round pocket. ρλ is the resistivity times an equal path, and its mean is that of the mean conductivity. The Hall mobility is the size of the mean R over the mean resistivity, so in an anisotropic metal it mixes directions. It's left out where the anisotropy is extreme, or puts it above the mobility for every choice of axes. The ballistic conductance is per area of the named plane. x lies along a, y in the plane of a and b, and z at right angles to both.", "tests": "Our tests, as shares of a Hall tensor's largest component (or of 0.5e-10 m³/C, if that is more), for assumed scattering: in the main method, finer meshes and sheets moved about 4,000 metals' tensors at 0 K by a median 0.3%, about one in 100 by over 10%, and the worst by 56%. Our own sum over the triangles stands in for the orbits where the usual sheets failed, where ρλ differs over tenfold between directions, or where the tensors at 0 and 295 K lie very far apart. In PBEsol, VASP with BoltzTraP2 repeated 131 cells of up to 8 atoms within a median 2.5% for equal paths and 5% for equal times, though a tenth were over about 20% off, and the worst 73%. The finer settings moved the mean transverse magnetoresistance at 100 T nm by a median 0.3% of itself and up to 20%, where it's over 0.001%. HSE06's k-mesh is twice as coarse as the others', and neither it nor the phonons' meshes were tested.", "lab_check": "Our Hall coefficients missed their lab check, which was fixed beforehand for equal paths. In 15 nonmagnetic compounds at room temperature, two of them silicides and none an aluminide, the main method's differed from the measured ones by a median 59%, with one sign wrong, and 5 of 14 elements' signs were wrong too. For equal times the compounds' differed by 57%, with no sign wrong. With the phonons' own scattering they differed by 39%, with no sign wrong, in the 14 that gave a value. Most of the measurements are of films or were read off figures, and three doubtful ones were left out. Other studies of three of our worst misses, which we looked for only afterwards, differ from those used by up to tenfold and lie nearer to ours, so these figures may overstate our errors up to twofold.", "series": ["The Ga–La system: Hall coefficients"], "doubts": ["Some of these results are doubtful; see the notes after them."], "with_the_phonons'_scattering": "Its phonons weren't calculated, so its stability is unchecked too.", "Hall_coefficient_at_295_K_for_assumed_scattering_1e-10_m3_C": {"r²SCAN": {"equal_mean_free_paths": {"field along a": -10.6, "field along c": -5.0, "mean": -8.71}, "equal_relaxation_times": {"field along a": -11.7, "field along c": -3.11, "mean": -8.82}}, "PBEsol": {"equal_mean_free_paths": {"field along a": -10.0, "field along c": -4.0, "mean": -8.02}, "equal_relaxation_times": {"field along a": -12.4, "field along c": -2.09, "mean": -9.0}}, "LAK": {"equal_mean_free_paths": {"field along a": -10.6, "field along c": -5.58, "mean": -8.91}, "equal_relaxation_times": {"field along a": -10.9, "field along c": -3.55, "mean": -8.42}}, "HSE06": {"equal_mean_free_paths": {"field along a": -12.4, "field along c": -6.44, "mean": -10.4}, "equal_relaxation_times": {"field along a": -10.9, "field along c": -3.42, "mean": -8.38}}, "r²SCAN with spin–orbit coupling": {"equal_mean_free_paths": {"field along a": -10.5, "field along c": -5.04, "mean": -8.7}, "equal_relaxation_times": {"field along a": -11.7, "field along c": -3.01, "mean": -8.77}}}, "its_mean_for_equal_paths": {"sign": "All 5 methods with a value have it negative, though they share that assumption.", "range_across_methods_1e-10_m3_C": 2.38, "as_percent_of_their_mean_size": 27.0}, "from_that_mean": {"r²SCAN": {"sign": "as of electrons", "Hall_density_1e22_per_cm3": 0.717, "Hall_density_per_atom": 0.145, "Hall_mobility_for_each_nm_of_path_cm2_V_s": 3.0}, "PBEsol": {"sign": "as of electrons", "Hall_density_1e22_per_cm3": 0.778, "Hall_density_per_atom": 0.158, "Hall_mobility_for_each_nm_of_path_cm2_V_s": 2.98}, "LAK": {"sign": "as of electrons", "Hall_density_1e22_per_cm3": 0.701, "Hall_density_per_atom": 0.142, "Hall_mobility_for_each_nm_of_path_cm2_V_s": 2.84}, "HSE06": {"sign": "as of electrons", "Hall_density_1e22_per_cm3": 0.601, "Hall_density_per_atom": 0.122, "Hall_mobility_for_each_nm_of_path_cm2_V_s": 3.35}, "r²SCAN with spin–orbit coupling": {"sign": "as of electrons", "Hall_density_1e22_per_cm3": 0.718, "Hall_density_per_atom": 0.146, "Hall_mobility_for_each_nm_of_path_cm2_V_s": 2.98}}, "by_band_in_r²SCAN_for_equal_paths": {"about": "The bands near the Fermi level, upwards in energy, but for those with next to no part. Two that a screw axis sticks together on a face of the zone count as one.", "bands": [{"percent_of_the_conductivity": 0.2, "part_of_the_mean_Hall_coefficient_1e-10_m3_C": 0.247}, {"percent_of_the_conductivity": 0.3, "part_of_the_mean_Hall_coefficient_1e-10_m3_C": 0.31}, {"percent_of_the_conductivity": 0.4, "part_of_the_mean_Hall_coefficient_1e-10_m3_C": 0.385}, {"percent_of_the_conductivity": 0.7, "part_of_the_mean_Hall_coefficient_1e-10_m3_C": 0.509}, {"percent_of_the_conductivity": 42.7, "part_of_the_mean_Hall_coefficient_1e-10_m3_C": 10.6}, {"percent_of_the_conductivity": 53.4, "part_of_the_mean_Hall_coefficient_1e-10_m3_C": -19.2}, {"percent_of_the_conductivity": 2.4, "part_of_the_mean_Hall_coefficient_1e-10_m3_C": -1.51}]}, "magnetoresistance": {"about": "The rise of the resistivity in a field, in % and to no finer than 0.001, for equal paths. It depends only on the field times the path. A mean is over fields and currents along x, y and z. These values have no lab check.", "transverse_mean": {"r²SCAN": {"100 T nm": 4.2, "1000 T nm": 97.0}, "PBEsol": {"100 T nm": 4.1, "1000 T nm": 99.0}, "LAK": {"100 T nm": 4.3, "1000 T nm": 96.0}, "HSE06": {"100 T nm": 4.4, "1000 T nm": 97.0}, "r²SCAN with spin–orbit coupling": {"100 T nm": 4.1, "1000 T nm": 97.0}}, "longitudinal_mean": {"r²SCAN": {"100 T nm": 0.45, "1000 T nm": 5.7}, "PBEsol": {"100 T nm": 0.52, "1000 T nm": 7.2}, "LAK": {"100 T nm": 0.43, "1000 T nm": 4.6}, "HSE06": {"100 T nm": 0.46, "1000 T nm": 5.1}, "r²SCAN with spin–orbit coupling": {"100 T nm": 0.43, "1000 T nm": 5.6}}, "in_r²SCAN_at_100_T_nm": {"field along x": {"current along x": 0.39, "current along y": 4.9, "current along z": 2.2}, "field along y": {"current along x": 4.9, "current along y": 0.39, "current along z": 2.2}, "field along z": {"current along x": 5.4, "current along y": 5.4, "current along z": 0.56}}}, "Fermi_surface": {"r²SCAN": {"rho_lambda_1e-16_ohm_m2": {"along a": 23.3, "along c": 56.4, "mean": 29.0}, "mean_speed_1e5_m_s": 9.18, "ballistic_conductance_1e15_S_m2": {"(001)": 0.171, "(100)": 0.277, "(110)": 0.308, "(101)": 0.25, "(111)": 0.281}}, "PBEsol": {"rho_lambda_1e-16_ohm_m2": {"along a": 22.1, "along c": 48.0, "mean": 27.0}, "mean_speed_1e5_m_s": 8.39, "ballistic_conductance_1e15_S_m2": {"(001)": 0.192, "(100)": 0.297, "(110)": 0.325, "(101)": 0.271, "(111)": 0.299}}, "LAK": {"rho_lambda_1e-16_ohm_m2": {"along a": 24.5, "along c": 71.8, "mean": 31.4}, "mean_speed_1e5_m_s": 9.69, "ballistic_conductance_1e15_S_m2": {"(001)": 0.145, "(100)": 0.259, "(110)": 0.293, "(101)": 0.229, "(111)": 0.264}}, "HSE06": {"rho_lambda_1e-16_ohm_m2": {"along a": 24.3, "along c": 69.6, "mean": 31.0}, "mean_speed_1e5_m_s": 10.4, "ballistic_conductance_1e15_S_m2": {"(001)": 0.149, "(100)": 0.262, "(110)": 0.295, "(101)": 0.232, "(111)": 0.267}}, "r²SCAN with spin–orbit coupling": {"rho_lambda_1e-16_ohm_m2": {"along a": 23.5, "along c": 56.4, "mean": 29.2}, "mean_speed_1e5_m_s": 9.15, "ballistic_conductance_1e15_S_m2": {"(001)": 0.171, "(100)": 0.275, "(110)": 0.306, "(101)": 0.248, "(111)": 0.28}}}, "at_0_K": {"Hall_coefficient_1e-10_m3_C": {"r²SCAN": {"equal_mean_free_paths": {"field along a": -11.7, "field along c": -5.05, "mean": -9.51}, "equal_relaxation_times": {"field along a": -12.4, "field along c": -3.33, "mean": -9.37}}}, "largest_change_of_a_component_with_finer_meshes_and_sheets_in_r²SCAN": {"equal_mean_free_paths": {"1e-10_m3_C": 0.43, "percent_of_the_largest_component": 3.6}, "equal_relaxation_times": {"1e-10_m3_C": 0.41, "percent_of_the_largest_component": 3.3}}}, "copper_calculated_likewise": {"Hall_coefficient_at_295_K_1e-10_m3_C": {"with_the_phonons'_scattering": {"r²SCAN": -0.399, "PBEsol": -0.389, "RPBE": -0.477}, "equal_mean_free_paths": {"r²SCAN": -0.357, "PBEsol": -0.358, "LAK": -0.35, "HSE06": -0.375}, "equal_relaxation_times": {"r²SCAN": -0.452, "PBEsol": -0.453, "LAK": -0.444, "HSE06": -0.472}}, "transverse_magnetoresistance_at_100_T_nm_percent": {"r²SCAN": 0.027, "PBEsol": 0.027, "LAK": 0.027, "HSE06": 0.028}}, "structure_in_r²SCAN": {"conventional_cell": {"lengths_A": [6.0828, 6.0828, 7.6823], "angles_deg": [90.0, 90.0, 90.0]}, "primitive_vectors_A": [[6.0828, 0.0, 0.0], [0.0, 6.0828, 0.0], [0.0, 0.0, 7.6823]], "fractional_sites": [["La", 0.5, 0.0, 0.0], ["La", 0.0, 0.5, 0.0], ["Ga", 0.0, 0.0, 0.161], ["Ga", 0.0, 0.0, 0.839], ["Ga", 0.5, 0.5, 0.839], ["Ga", 0.5, 0.5, 0.161], ["Ga", 0.7703, 0.7297, 0.3423], ["Ga", 0.2297, 0.2703, 0.3423], ["Ga", 0.2703, 0.7703, 0.3423], ["Ga", 0.7297, 0.2297, 0.3423], ["Ga", 0.2297, 0.7297, 0.6577], ["Ga", 0.7703, 0.2703, 0.6577], ["Ga", 0.7297, 0.7703, 0.6577], ["Ga", 0.2703, 0.2297, 0.6577]]}, "notes_on_the_results": {"doubts": ["In r²SCAN its ρλ differs 2.4-fold between directions, so a polycrystal's Hall coefficient can lie far from this mean."]}, "run_times": ["r²SCAN relaxation of the crystal, with a search for lower electronic states, in our DFT code (14 atoms): 98 s on 32 vCPUs (AMD EPYC).", "r²SCAN Fermi sheets at 295 K, with their orbits in a magnetic field, in our DFT code, in which at least one calculation stopped for want of memory: 85 s on 16 vCPUs (Intel Xeon).", "r²SCAN Fermi sheets at 295 K, with their orbits in a magnetic field, in our DFT code (14 atoms): 118 s on 16 vCPUs (AMD EPYC).", "r²SCAN Fermi sheets at 0 K, with their orbits in a magnetic field, in our DFT code, 2 runs (14 atoms): 75 to 119 s each on 16 vCPUs (Intel Xeon).", "PBEsol Fermi sheets at 295 K, with their orbits in a magnetic field, in our DFT code, in which at least one calculation stopped for want of memory: 134 s on 16 vCPUs (Intel Xeon).", "PBEsol Fermi sheets at 295 K, with their orbits in a magnetic field, in our DFT code (14 atoms): 131 s on 16 vCPUs (Intel Xeon).", "LAK Fermi sheets at 295 K, with their orbits in a magnetic field, in our DFT code, in which at least one calculation stopped for want of memory: 74 s on 16 vCPUs (Intel Xeon).", "LAK Fermi sheets at 295 K, with their orbits in a magnetic field, in our DFT code (14 atoms): 123 s on 16 vCPUs (Intel Xeon).", "HSE06 Fermi sheets at 295 K, with their orbits in a magnetic field, in our DFT code, in which at least one calculation stopped for want of memory: 84 s on 16 vCPUs (AMD EPYC).", "HSE06 Fermi sheets at 295 K, with their orbits in a magnetic field, in our DFT code (14 atoms): 101 s on 16 vCPUs (AMD EPYC).", "r²SCAN with spin–orbit coupling Fermi sheets at 295 K, with their orbits in a magnetic field, in our DFT code, in which at least one calculation stopped for want of memory: 534 s on 16 vCPUs (Intel Xeon).", "r²SCAN with spin–orbit coupling Fermi sheets at 295 K, with their orbits in a magnetic field, in our DFT code (14 atoms): 145 s on 16 vCPUs (AMD EPYC).", "r²SCAN Fermi sheets at 295 K, for the sum over their triangles, in our DFT code, 2 runs (14 atoms): 76 to 740 s each on 16 vCPUs (Intel Xeon).", "PBEsol Fermi sheets at 295 K, for the sum over their triangles, in our DFT code (14 atoms): 59 s on 16 vCPUs (Intel Xeon).", "LAK Fermi sheets at 295 K, for the sum over their triangles, in our DFT code, 2 runs (14 atoms): 43 to 357 s each on 16 vCPUs (AMD EPYC).", "HSE06 Fermi sheets at 295 K, for the sum over their triangles, in our DFT code, 2 runs (14 atoms): 92 to 721 s each on 16 vCPUs (AMD EPYC, Intel Xeon).", "r²SCAN with spin–orbit coupling Fermi sheets at 295 K, for the sum over their triangles, in our DFT code (14 atoms): 169 s on 16 vCPUs (AMD EPYC)."]}